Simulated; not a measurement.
{"formula": "NaTl2SbCl6", "space_group": "P2_1/c", "property": "Mössbauer parameters", "of": {"nucleus": "121Sb"}, "method": {"name": "r²SCAN+rVV10", "program": "dft", "known_error": "In our tests its isomer shifts missed 16 measured ones by 0.5 mm/s on average, and its quadrupole couplings missed 83 measured ones of various elements, three of them Sb's, by 10% in the median."}, "notes": ["The parameters are for atoms at rest. Velocities are for the γ ray of 37.13 keV. The coupling is eQVzz, for the ground level's tabulated quadrupole moment Q of −543 mb (Stone, IAEA, INDC(NDS)-0833, 2021).", "The isomer shift is against InSb, from the density at the nucleus by a straight line that is fitted to the measured shifts of 16 sites. In our tests that line put InSb itself at +0.47 mm/s, and not at zero. How well it ranks similar crystals hasn't been tested.", "Spin–orbit coupling is left out, which can move the gradients at and beside Tl and Sb. In our tests it moved some heavy elements' by next to nothing, and Bi's in Bi₂Se₃ by over half.", "The remaining notes are on the crystal's structure and ground state.", "Without spin–orbit coupling, the gap in r²SCAN+rVV10 of a halide of Tl or Pb is typically about 10% too narrow.", "With spin–orbit coupling a gap in r²SCAN+rVV10 is usually too narrow, so it needn't be nearer the real one than the gap without."], "values": {"sites": {"Sb": {"isomer_shift_mm_per_s": -10.9, "quadrupole_coupling_mm_per_s": 0.3, "Vzz_1e21_V_per_m2": -0.69, "asymmetry": 0.62, "Vzz_axis": "at 63° to its shortest bond (to Cl)"}}}, "structure": {"cell": {"a": 7.057, "b": 7.611, "c": 12.543, "beta": 123.6}, "sites": [["Na", "2a", 0, 0, 0], ["Tl", "4e", 0.2225, 0.078, 0.7505], ["Sb", "2d", 0.5, 0, 0.5], ["Cl", "4e", 0.1466, 0.1867, 0.4579], ["Cl", "4e", 0.2768, 0.7001, 0.4583], ["Cl", "4e", 0.3425, 0.0143, 0.2531]], "relaxed_in": "r²SCAN+rVV10", "starting_structure": "a calculated one from the Open Quantum Materials Database"}, "ground_state": {"method": "r²SCAN+rVV10", "program": "dft", "energy_above_hull_meV_per_atom": 18, "magnetic_order": "none"}, "notes_on_the_results": {"notes": ["By Löwdin's projections, Sb's valence shell holds 1.96 s and 1.89 p electrons, of which the p orbital along the axis of Vzz holds 0.63 electrons, and the two across it 0.63 each on average. These counts move charge from anions to cations, so they compare only between sites with like neighbours, and to about 0.03 electron. In our tests an imbalance of under 0.2 electron followed the gradient poorly. In a few test crystals an s electron was worth about −19 mm/s of shift, and a p electron +1."]}, "run_times": {"this_property": ["r²SCAN+rVV10 single point with electric field gradients (20 atoms, 72 k-points): 17 s on 16 vCPUs (Intel Xeon).", "r²SCAN+rVV10 single point (20 atoms, 72 k-points): 13 s on 16 vCPUs (AMD EPYC).", "Together these used 8.0 vCPU-minutes."]}}